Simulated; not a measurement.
{"formula": "Ti2InN", "space_group": "R-3m", "property": "optical response and colour of a metal", "method": {"name": "r²SCAN", "program": "dft", "known_error": "In our tests on 21 metals, its reflectance near 633 nm missed the measured one by 4 percentage points in the median, but by 19 to 28 in copper, TiN and AuAl₂, and in an earlier test by 38 in VN."}, "notes": ["The spectrum is that of independent particles, without local fields or spin–orbit coupling. The free electrons' damping isn't calculated, but taken as 0.1 eV. The transitions between bands are smeared by 0.1 eV, and their lifetimes, which would smooth peaks and dips, are left out.", "A reflectance is a flat surface's at normal incidence, and the colour is that of its mirror reflection in daylight. They and ε are means over polarisations. The film is free-standing and has that mean ε, and the sunlight is AM1.5G. The sphere is far smaller than the wavelength, and a value for a range is a mean over photon energy. The dip is the lowest clear local minimum from 390 to 750 nm, and its place is only rough.", "The lowest plasmon is taken as the first energy at which ε₁ rises through zero with an ε₂ under 2, or under 5 if that zero is sharp. The strongest peak of energy loss can lie far higher. Over 8 eV ε₁ often grazes zero, so the plasmon can be many eV wide, and another zero could have counted. Its energy hasn't been tested against measurement."], "caution": "The crystal's structure or ground state is in some doubt; see the notes after the results.", "values": {"unscreened_plasma_energy_of_free_electrons_eV": 3.36, "least_unscreened_plasma_energy_over_polarisations_eV": 3.26, "polarisation_of_plasmon_and_onset": "none, as they are those of the mean ε", "lowest_plasmon_eV": 14.66, "interband_onset_eV": null, "reflectance_percent": {"450 nm": 52, "550 nm": 55, "633 nm": 51, "650 nm": 52}, "permittivity_at_633_nm": {"ε1": 5.0, "ε2": 20}, "dip_in_reflectance": {"wavelength_nm": 630, "reflectance_percent": 51}, "interband_ε2": {"0.5 eV": 48, "0.75 eV": 37, "1 eV": 32, "1.25 eV": 28, "1.5 eV": 24, "2 eV": 21, "3 eV": 14, "5 eV": 9.8}, "colour_CIELAB": {"L*": 79, "a*": -4, "b*": 2, "C*": 4}, "sunlight_absorbed_by_an_opaque_piece_percent": 45, "daylight_through_a_10_nm_film_percent": 20, "width_of_hyperbolic_range_eV": 0.0, "absorption_of_a_small_sphere_in_water_um2_per_um3": {"400 to 700 nm": 14, "700 to 1350 nm": 4.9}, "mean_interband_ε2_from_800_to_2500_nm": 32}, "structure": {"cell": {"a": 3.066, "c": 21.13}, "sites": [["Ti", "6c", 0, 0, 0.2196], ["In", "3a", 0, 0, 0], ["N", "3b", 0, 0, 0.5]], "relaxed_in": "r²SCAN", "starting_structure": "a calculated one from the Alexandria database"}, "ground_state": {"method": "r²SCAN", "program": "dft", "energy_above_hull_meV_per_atom": 37, "magnetic_order": "none"}, "notes_on_the_results": {"notes": ["The free electrons' plasma energy is 3.36 eV (3.3 across c and 3.6 along c). The mean ε₁ first rises through zero at 0.70 eV, but with an ε₂ of 41 that is too damped to count as a plasmon. The lowest zero that is sharp, or has little loss, is the plasmon at 14.66 eV.", "Up to 8 eV, the mean ε₂ of the transitions between bands has a local peak of 5.3 at 7.4 eV. It is already over 1 at 0.3 eV, the lowest energy that is looked at, so no onset is given. A clear window, in which it stays under 1 just above the plasmon, is looked for only where the plasmon lies under 5 eV.", "At 633 nm, depending on the polarisation, it reflects 53% across c and 46% along c, a contrast of 7 points.", "The absorption of a small sphere of it in water has no strong, clear peak between 0.5 and 5 eV, but rises to 51 μm² per μm³ by 5 eV. The sphere's plasmon needs ε₁ near −3.5 and a small ε₂.", "From 2.24 eV to 3.32 eV, ε₁ is negative for one polarisation and positive for another, and that is the widest of several such stretches. But to count as hyperbolic it has to be larger in size than ε₂ in both, and no such range is 0.05 eV wide. Within that stretch it comes nearest at 2.54 eV, where ε is −4.4 + 18i across c and 3.9 + 16i along c.", "The remaining notes are on the crystal's structure and ground state.", "The crystal lies 37 meV per atom above another structure of this formula, one from the Materials Project in space group P6_3/mmc."]}, "run_times": {"this_property": ["r²SCAN single point with independent-particle optics (4 atoms, 1,058 k-points, 29 empty bands, k·p interpolation between the k-points): 28 min on 4 vCPUs (AMD EPYC)."]}}